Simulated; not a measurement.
{"formula": "Sc4NiPd2Zn", "space_group": "R-3m", "property": "plasma frequency and Fermi velocity", "method": {"name": "r²SCAN", "program": "The DFT code and BoltzTraP2 26.3.1", "known_error": "In our tests on 28 metals, its plasma frequencies missed the measured ones by 13% in the median and were mostly too high, most of all in the magnets Fe and FeSn, at 1.7 and 2.6 times the measured."}, "notes": ["BoltzTraP2 interpolated the bands from 2891 irreducible k-points. The sums over the Fermi surface are at 300 K, without spin–orbit coupling. The plasma frequency is Drude's, unscreened. All electrons are taken to have one mean free path λ, which isn't calculated. Correlations that make electrons heavier are left out."], "structure": {"cell": {"a": 4.627, "c": 22.635}, "sites": [["Sc", "6c", 0, 0, 0.1207], ["Sc", "6c", 0, 0, 0.3713], ["Ni", "3a", 0, 0, 0], ["Pd", "6c", 0, 0, 0.2477], ["Zn", "3b", 0, 0, 0.5]], "relaxed_in": "r²SCAN", "starting_structure": "a calculated one from the Alexandria database"}, "values": {"plasma_frequency_eV": 5.09, "rms_fermi_velocity_1e5_m_per_s": 4.84, "resistivity_times_mean_free_path_1e-16_ohm_m2": 9.71, "lowest_plasma_frequency_eV": 4.9, "highest_plasma_frequency_eV": 5.18, "resistivity_times_mean_free_path_along_best_axis_1e-16_ohm_m2": 9.33, "resistivity_times_mean_free_path_along_worst_axis_1e-16_ohm_m2": 10.6}, "ground_state": {"method": "r²SCAN", "program": "dft", "energy_above_hull_meV_per_atom": 20, "magnetic_order": "none"}, "notes_on_the_results": {"notes": ["The plasma frequency is 5.18 eV in the ab plane and 4.90 along c, with a root mean square of 5.09. On their own k-mesh, these sums have 0.74 states per eV and atom at the Fermi level.", "The resistivity times λ is 9.33 × 10⁻¹⁶ Ω m² in the ab plane and 10.6 along c, with a harmonic mean of 9.71."]}, "run_times": {"this_property": ["r²SCAN single point with band energies, 2 runs (8 atoms, 392 k-points): 14 s (bands at 58 k-points) and 21 s (bands at 144 k-points) on 4 vCPUs (AMD EPYC).", "r²SCAN single point with band energies, 8 runs (8 atoms, 392 k-points): from 11 s (bands at 396 k-points) to 29 s (bands at 1,446 k-points) on 16 vCPUs (AMD EPYC), summing to 2.3 min.", "BoltzTraP2, band interpolation and Boltzmann transport, 5 runs (8 atoms, 6 bands): from 5 s (58 irreducible k-points) to 45 s (2,891 irreducible k-points) on 4 vCPUs (AMD EPYC), summing to 71 s.", "Together these used 44 vCPU-minutes."]}}